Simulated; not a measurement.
{"formula": "K3Pm2SmTe6", "space_group": "C2/m", "property": "effective masses", "method": {"name": "r²SCAN+rVV10 without spin–orbit coupling or phonons, as the bare bands' conductivity masses, averaged over each edge's carriers at 300 K", "program": "Our DFT code and BoltzTraP2 26.3.1", "known_error": "We have no test with 4f electrons in the core, and in our tests against HSE06 with spin–orbit coupling, r²SCAN's mean masses were 8% off for the electrons of 12 semiconductors and 13% off for the holes of nine, which were mostly too light."}, "notes": ["A carrier's mass is the harmonic mean over directions.", "The distance to the next band is the least at one k-point, among the states within 0.1 eV of the edge.", "Spin–orbit coupling on its heavy atoms can change the masses markedly.", "Real 4f levels, which are left out, can lie within the gap, and then take the place of a band edge.", "Spin–orbit coupling splits a degenerate valence top, and can make the holes' density-of-states mass lighter.", "Coordinates of k are in the reciprocal axes of the conventional cell.", "The remaining notes are on the crystal's structure and ground state.", "Pm and Sm are calculated as trivalent, with their 4f electrons held in the core, so those moments and levels are left out. Their PAW files are pslibrary's, regenerated with an added f projector that was set by agreement with VASP.", "Sm's empty 4f level may really lie below the conduction band, and narrow the gap.", "The gap in r²SCAN+rVV10 is typically 20 to 30% too narrow, by our tests.", "With spin–orbit coupling a gap in r²SCAN+rVV10 is usually too narrow, so it needn't be nearer the real one than the gap without.", "The ground state's values with spin–orbit coupling are our DFT code's without it, plus the changes that VASP finds in r²SCAN, since our DFT code can't add it with our PAW files that hold 4f electrons in the core."], "caution": "The crystal's structure or ground state is in some doubt; see the notes after the results.", "values": {"electron_mass_mₑ": 0.48, "electron_masses_by_direction_mₑ": {"along b": 0.41, "along a": 0.41, "normal to the ab plane": 0.71}, "electron_density_of_states_mass_mₑ": 1.3, "effective_density_of_conduction_states_at_300_K_per_cm3": 3.7e+19, "conduction_bottom_at": "zone-boundary point k = (0.5, 0.5, −0.5)", "distance_to_the_next_conduction_band_eV": 0.26, "hole_mass_mₑ": 0.53, "hole_masses_by_direction_mₑ": {"along b": 0.39, "along a": 0.39, "normal to the ab plane": 2.0}, "hole_density_of_states_mass_mₑ": 1.0, "effective_density_of_valence_states_at_300_K_per_cm3": 2.6e+19, "valence_top_at": "Γ", "distance_to_the_next_valence_band_eV": 0.0}, "structure": {"cell": {"a": 7.875, "b": 13.64, "c": 8.523, "beta": 107.94}, "sites": [["K", "2a", 0, 0, 0], ["K", "4g", 0, 0.3329, 0], ["Pm", "4h", 0, 0.1666, 0.5], ["Sm", "2d", 0, 0.5, 0.5], ["Te", "4i", 0.2404, 0, 0.7167], ["Te", "8j", 0.2381, 0.334, 0.7166]], "relaxed_in": "r²SCAN+rVV10", "starting_structure": "a calculated one from the Alexandria database"}, "ground_state": {"method": "r²SCAN+rVV10", "program": "our DFT code", "energy_above_hull_meV_per_atom": 0, "magnetic_order_without_4f_moments": "none"}, "notes_on_the_results": {"notes": ["Two bands meet at the valence top, to within 5 meV.", "The remaining notes are on the crystal's structure and ground state.", "The ground state's band edges weren't searched for again with spin–orbit coupling, so its gap with that may be too wide."]}, "run_times": {"this_property": ["Our DFT code, r²SCAN+rVV10 single point with band energies, 6 runs (12 atoms, 3×3×3 k-mesh): from 11 s (bands at 46 k-points) to 39 s (bands at 281 k-points) on 16 vCPUs (Intel Xeon), summing to 2.9 min.", "BoltzTraP2, band interpolation and Boltzmann transport (12 atoms, 6 bands, 740 irreducible k-points): 28 s on 4 vCPUs (AMD EPYC).", "Together these used 49 vCPU-minutes."]}}